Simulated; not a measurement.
{"formula": "La2Ti3O9", "space_group": "P6_3/m", "property": "orbital make-up of the electronic states", "method": {"name": "r²SCAN, with Löwdin's projections of the states", "program": "our DFT code", "known_error": "In our tests on 61 crystals, our DFT code and VASP agreed within 0.05 eV on a centre and 1 point on a share nine times in ten, but another choice of orbitals often changes a share by 10 to 60% of itself, and typically moves a centre by 0.1 eV, or by 0.3 for an early metal's d and 0.7 for a metal's p."}, "notes": ["Our DFT code projects the states on free atoms' orbitals, made orthogonal by Löwdin's method, and our own script averages over energy, so counts and shares are approximate.", "A shell's centre is the mean energy of the middle 80% of its filled states, over all its element's atoms, and its marks are the means around their 10% and 90% points. Its count includes its share of the bonds, so a formally empty shell has one too.", "What a shell has below the lowest energy that is counted, as in the 2s bands of N, O and F, is left out, so its count can be short.", "Energies are from the valence-band top, and states are counted down to −12 eV. A shell may have gaps between its marks, so its centre is a mean and needn't be a level. Weight in a distant band can pull a mark far out, and the centre too.", "The shares of the highest filled and the lowest empty state are means over any states that are degenerate with them. Those within 0.3 eV can differ, since a flatter band nearby can outweigh that state.", "The rest of the states lies in shells that aren't named, such as most elements' outer s, or in no orbital, as between the atoms. Most metals' empty p shells aren't projected on, so their neighbours' counts and shares take in part of that weight.", "The d shell of La is wide enough to take in part of the neighbours' states, so its weight in the filled states can be too high.", "The f shell of La is empty in the free atom, so its count is mixed in from other states, and its weight in the filled states depends much on the projection.", "r²SCAN puts the empty f levels of La too low, so their share of the lowest empty states can be too high.", "The remaining notes are on the crystal's structure and ground state.", "In a wide-gap oxide of Ti, V, Nb, Ta, Mo or W, the gap in r²SCAN is typically 0 to 15% below the measured edge of absorption, by our tests."], "caution": "The crystal's structure or ground state is in some doubt; see the notes after the results.", "values": {"filled_shells": {"La 5d": {"electrons_per_atom": 1.1, "centre_eV": -2.22, "lower_mark_eV": -3.1, "upper_mark_eV": -0.8}, "La 4f": {"electrons_per_atom": 0.2, "centre_eV": -1.29, "lower_mark_eV": -2.6, "upper_mark_eV": -0.4}, "Ti 3d": {"electrons_per_atom": 2.1, "centre_eV": -2.53, "lower_mark_eV": -3.4, "upper_mark_eV": -1.2}, "O 2p": {"electrons_per_atom": 4.8, "centre_eV": -1.78, "lower_mark_eV": -3.2, "upper_mark_eV": -0.4}}, "shares_within_0.3_eV_of_the_valence_band_top_percent": {"O 2p": 95, "La 5d": 2, "Ti 3d": 1, "La 4f": 1, "the rest": 2}, "shares_within_0.3_eV_of_the_conduction_band_bottom_percent": {"Ti 3d": 75, "O 2p": 10, "La 5d": 6, "La 4f": 4, "the rest": 4}, "shares_of_the_highest_filled_state_percent": {"O 2p": 97, "Ti 3d": 1, "La 5d": 1, "the rest": 1}, "shares_of_the_lowest_empty_state_percent": {"Ti 3d": 64, "La 5d": 19, "O 2p": 7, "La 4f": 6, "the rest": 4}}, "structure": {"cell": {"a": 6.924, "c": 10.632}, "sites": [["La", "4f", "1/3", "2/3", 0.0452], ["Ti", "6h", 0.3094, 0.0789, 0.25], ["O", "6h", 0.076, 0.7937, 0.25], ["O", "12i", 0.0642, 0.6202, 0.61]], "relaxed_in": "r²SCAN", "starting_structure": "a calculated one from the Materials Project"}, "ground_state": {"method": "r²SCAN", "program": "our DFT code", "energy_above_hull_meV_per_atom": 139, "magnetic_order": "none"}, "notes_on_the_results": {"notes": ["The remaining notes are on the crystal's structure and ground state.", "Another structure of this formula, one from the Materials Project in space group C2, lies 109 meV per atom below the crystal."]}, "run_times": {"this_property": ["Our DFT code, r²SCAN single point with density of states (28 atoms, 75 k-points, 600-point k-mesh for the density of states): 39 s on 16 vCPUs (Intel Xeon)."]}}